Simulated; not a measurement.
{"formula": "Cs2LiAsO4", "space_group": "Cmc2_1", "property": "piezoelectric response", "method": {"name": "r²SCAN, from the Berry phases and stresses of strained cells, the Born charges and the vibrations at Γ, at 0 K", "program": "dft", "known_error": "In our tests of r²SCAN on three crystals like wurtzite, d₃₃ was 2 to 20% from the measured one, and a soft crystal's coefficients, or those whose electrons' and atoms' parts largely cancel, can be much further off."}, "notes": ["The coefficients are the independent ones of one domain, in Voigt's notation, with x along a and y in the plane of a and b. e is for a held strain, and d for a free crystal. Both change sign in the inverted crystal.", "The remaining notes are on the crystal's structure and ground state.", "The gap in r²SCAN is typically 20 to 30% too narrow, by our tests."], "caution": "Some of these results are doubtful; see the notes after them.", "values": {"largest_longitudinal_e_C_per_m2": 0.04, "largest_longitudinal_d_pC_per_N": 2.8, "largest_shear_d_pC_per_N": 6.8, "size_of_hydrostatic_d_pC_per_N": 0.5, "largest_longitudinal_g_mV_m_per_N": 37.8, "largest_thickness_coupling_k2_percent": 0.1, "largest_shear_thickness_coupling_k2_percent": 0.4, "largest_clamped_film_e31f_C_per_m2": 0.07, "largest_harvesting_figure_GPa": 0.07, "e_C_per_m2": {"e15": 0.02, "e24": 0.05, "e31": 0.02, "e32": 0.02, "e33": 0.0}, "d_pC_per_N": {"d15": 2.2, "d24": 6.8, "d31": 0.2, "d32": 0.5, "d33": -0.2}, "elastic_constants_GPa": {"C11": 83.7, "C12": 19.4, "C13": 15.6, "C22": 46.1, "C23": 21.8, "C33": 64.9, "C44": 6.8, "C55": 9.6, "C66": 11.8}}, "structure": {"cell": {"a": 5.979, "b": 12.261, "c": 8.201}, "sites": [["Cs", "4a", 0, 0.0664, 0], ["Cs", "4a", 0, 0.3953, 0.1466], ["Li", "4a", 0, 0.2067, 0.4165], ["As", "4a", 0, 0.3017, 0.7023], ["O", "4a", 0, 0.1658, 0.6586], ["O", "4a", 0, 0.3619, 0.5152], ["O", "8b", 0.2321, 0.3383, 0.8073]], "relaxed_in": "r²SCAN", "starting_structure": "a measured one from the Crystallography Open Database"}, "ground_state": {"method": "r²SCAN", "program": "dft", "energy_above_hull_meV_per_atom": 0, "magnetic_order": "none"}, "notes_on_the_results": {"notes": ["The longitudinal e is largest in size along (x, y, z) = (0.00, 0.81, 0.58), at +0.04 C/m². Of that, +0.07 comes from the electrons with the atoms held, and −0.03 from the atoms' shifts.", "A plate's most nearly longitudinal thickness vibration has a coupling k² of up to 0.1%, with the plate's normal along (x, y, z) = (0.00, 0.82, 0.57). Along it, the static permittivity with the cell held is 8.2, and the stiffness against stretching is 43 GPa. A shear thickness vibration's k² is up to 0.4%, with the normal along b. Its motion is along (x, y, z) = (0.00, 0.00, 1.00), with an e of 0.05 C/m² in size and a stiffness at zero field of 6.8 GPa. The static permittivity along that normal is 8.4.", "In a film that its substrate holds in the plane, the transverse coefficient e₃₁,f, which is the charge on its faces for a stretch in the plane, is up to 0.07 C/m² in size, with the film's normal along (x, y, z) = (0.00, 0.93, 0.37). With that normal, e₃₁,f is −0.07 C/m² for a stretch along (x, y, z) = (0.00, −0.37, 0.93), against −0.01 for one across that. Of the −0.07, −0.08 comes from the electrons with the atoms held, and +0.01 from the atoms' shifts. The harvesting figure e₃₁,f²/ε is up to 0.07 GPa, with the normal along (x, y, z) = (0.00, 0.93, 0.37), where the film's relative permittivity is 8.4.", "In size, the largest longitudinal d is 2.8 pC/N, along (x, y, z) = (0.00, 0.82, 0.57). The largest voltage coefficient g of a plate with electrodes on its faces, which is d over the free crystal's permittivity, both along its normal, is 37.8 mV m/N, along (x, y, z) = (0.00, 0.81, 0.58). The largest shear coefficient of any cut is 6.8 pC/N in size, with the field along b, and the shear in a plane that contains the field. The hydrostatic coefficient, which is the polarisation that an equal pressure on all sides gives, is 0.5 pC/N in size. For a field along the polar axis, in whichever sense gives the larger result, the least of the three principal strain coefficients is −0.2 pC/N. That is no further from zero than its error of 0.8 pC/N, so its sign isn't settled.", "No total e here reaches 0.1 C/m², and two programs' values can differ by 0.02 C/m², so e and the figures that follow from it are rough."]}, "run_times": {"this_property": ["r²SCAN DFPT Γ-point phonons, permittivity and Born charges with their ground state (16 atoms, 45 k-points, further k-points of its own for the field's response): 41 s on 16 vCPUs (AMD EPYC).", "r²SCAN single point with Berry-phase polarisation, 7 runs (16 atoms, 75 k-points): 18 to 26 s each on 4 vCPUs (AMD EPYC), summing to 2.7 min.", "Together these used 22 vCPU-minutes."]}}